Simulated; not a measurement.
{"material": "amorphous SiO₂/largely crystalline HfO₂ with an oxide layer of 75% Ta and 25% Be", "family": "dipole layers between amorphous silica and largely crystalline hafnia", "design": {"dopant": "Ta", "codopant": "Be", "share": 25}, "added_cations_1e14_per_cm2": {"Be": 1.81, "Ta": 5.44}, "method": "Learned potentials made this structure. NEP89 quenched the two films, and PET-MAD relaxed them, and then, with every mass set to 25 u, melted the middle of the stack at 5000 K, held it at 3200 K for 4.5 ps, cooled it to 1400 K in 9 ps and then to 100 K, and relaxed it. r²SCAN at 500 eV (PAW, Γ point, dipole correction) then relaxed it for up to 12 steps, towards 0.12 eV/Å. Atoms tagged 0 stayed where the potentials put them, and those tagged 2 moved as one body. The undoped stacks' and crystalline oxides' values were calculated beforehand in the DFT code, with the same PAW files. A threshold shift is the vacuum step of a blank, which is the same stack with a layer of HfO₂, less this stack's.", "check_against_measurements": "This method missed its check: for six elements, differences between mean shifts were 0.32 V off, where 0.25 was allowed and predicting no change gives 0.44. That supports a large change's direction, and not its size. The other quantities are unchecked. No measured shift was compared for Be.", "limits": "There is no silicon channel, gate metal or fixed charge, and the layer was put at the interface by hand. The potentials have no explicit long-range electrostatics. PET-MAD's energies favour large dipoles more than r²SCAN's do, so it probably exaggerates differences between layers. The slab's free faces can set its gap. The melt's height is fixed by an assumed volume for each oxide, which the added thickness mostly repeats.", "note": "This is one small glass. Its step scatters from glass to glass by 0.6 to 1.2 V, depending on the layer, so only the mean of many is a prediction. A state's shares are as the DFT code divides it among the atoms, and another division would give other shares.", "zero_of_the_shifts": "The blank only adds HfO₂ to HfO₂, which should shift nothing, yet its vacuum step lies 0.26 ± 0.05 V from that of the stack with no layer, for an unknown cause. So the zero of these shifts is unsure by about that much, and those from the blank were mostly more negative than the measured ones. This layer's mean shift is negative from the blank and positive from the stack with no layer, so the calculation doesn't show which way it moves a threshold.", "threshold_shift_of_all_cells_V": {"mean": -0.051, "standard_error": 0.069, "cells": 128, "mean_from_the_stack_with_no_layer": 0.214}, "r2SCAN": {"vacuum_step_hafnia_less_silica_eV": -1.27, "slab_gap_eV": 3.92, "highest_filled_state_shares": {"Si": 0.0, "O": 0.95, "Hf": 0.03, "Be": 0.0, "Ta": 0.01}, "lowest_empty_state_shares": {"Si": 0.0, "O": 0.38, "Hf": 0.11, "Be": 0.0, "Ta": 0.51}, "threshold_shift_V": -1.132, "largest_force_left_eV_per_angstrom": 0.437, "dopants": {"Be": {"effective_coordination_number": 2.95, "oxygen_bond_angstrom": 1.521, "share_of_its_oxygens_on_Si": 0.5, "share_of_its_oxygens_on_Hf": 0.0}, "Ta": {"effective_coordination_number": 5.0, "oxygen_bond_angstrom": 1.933, "share_of_its_oxygens_on_Si": 0.21, "share_of_its_oxygens_on_Hf": 0.68}}, "Si_O_Si_bridges": 42, "oxygens_on_one_Si": 12, "O_O_bonds": 0}, "structure_from_the_learned_potentials": {"cell_angstrom": [10.5, 10.5, 29.0], "elements": "Si O O O O O Si Si Si O O Si O O O O Si O Si O O Si Si O O O Si O O Si O O Si Si O Si O Si O O Si Si Si O O O O O Si O O O O O O O O O Si O O O Si O Si O Si O O O Si O Hf Hf Hf O O O O O O O O O O O O Hf Hf Hf O O Hf Hf Hf O Hf Hf O Hf Hf O O O O O Hf O O O Hf Hf O Hf O O O Hf O Hf O O O O O O O O Hf O O O O O O Hf Hf Hf O Hf O O O O O O O O O O Be Ta O O O Ta O Ta O O Be O O Ta Ta O O Ta O", "tags": "1110001011101001010110000001010001111000110010010101001010110110100101012222112221122111111211222121212111221111211122122111122222122121222111221111111111111111111111111", "positions_angstrom": [[0.016, 4.203, 10.071], [9.272, 5.15, 9.613], [5.493, 9.094, 9.898], [1.648, 9.165, 5.466], [3.771, 7.743, 5.088], [7.476, 1.032, 5.729], [1.712, 1.765, 13.395], [8.667, 5.42, 8.142], [5.127, 5.391, 15.086], [1.665, 1.408, 11.787], [4.658, 3.438, 11.221], [5.131, 8.196, 5.875], [8.776, 6.982, 14.35], [7.151, 5.95, 8.022], [3.136, 3.356, 7.031], [5.38, 5.865, 11.839], [9.757, 3.975, 6.12], [8.522, 1.319, 12.484], [4.71, 3.02, 7.003], [3.036, 1.172, 14.025], [1.436, 4.268, 9.236], [0.182, 9.459, 6.082], [2.316, 7.725, 5.784], [6.136, 0.165, 7.751], [9.752, 8.157, 5.745], [8.655, 4.036, 7.308], [6.038, 0.501, 6.191], [2.96, 9.982, 10.437], [9.465, 2.635, 5.314], [1.428, 4.741, 12.704], [4.958, 1.707, 6.065], [1.26, 6.576, 5.365], [10.224, 6.617, 5.93], [4.053, 8.789, 10.624], [0.365, 1.125, 14.064], [5.479, 2.615, 10.118], [5.33, 1.022, 10.269], [5.891, 5.716, 7.033], [1.317, 1.88, 8.333], [0.708, 3.971, 6.837], [6.155, 10.444, 9.362], [4.359, 4.668, 12.257], [0.189, 0.71, 8.492], [9.818, 6.382, 7.501], [9.919, 7.285, 16.936], [0.458, 9.828, 7.658], [9.933, 0.17, 5.366], [7.724, 0.134, 9.835], [9.016, 1.282, 6.082], [1.61, 3.378, 13.539], [6.062, 6.858, 5.859], [0.234, 0.178, 10.047], [9.345, 1.273, 7.703], [4.539, 5.926, 7.925], [3.512, 7.525, 9.759], [2.402, 7.455, 7.394], [7.029, 7.843, 12.506], [9.585, 5.311, 5.192], [1.536, 10.427, 11.135], [2.835, 5.134, 12.008], [4.741, 8.423, 7.446], [0.801, 5.932, 13.559], [8.188, 8.225, 13.568], [5.104, 2.772, 8.548], [5.529, 7.238, 12.684], [5.697, 9.625, 5.369], [1.774, 3.389, 7.902], [0.302, 4.548, 11.577], [5.662, 4.224, 6.434], [2.841, 4.686, 19.24], [3.788, 7.325, 8.201], [4.43, 8.306, 12.125], [4.373, 4.657, 23.472], [7.873, 9.91, 23.49], [6.123, 1.993, 22.375], [7.873, 0.878, 22.098], [1.132, 2.268, 18.304], [10.01, 7.337, 20.131], [6.125, 8.616, 23.86], [4.374, 3.404, 21.887], [7.877, 8.659, 21.905], [9.786, 10.378, 16.42], [1.016, 10.342, 18.318], [6.121, 5.805, 23.905], [6.12, 0.559, 23.912], [7.905, 5.268, 18.018], [5.96, 4.851, 19.585], [2.67, 6.142, 17.708], [4.231, 8.778, 19.794], [6.223, 6.588, 18.447], [5.894, 10.088, 19.886], [4.373, 0.877, 22.09], [7.93, 3.619, 16.31], [0.785, 3.739, 19.669], [4.373, 9.912, 23.487], [0.873, 0.878, 22.091], [0.873, 4.659, 23.478], [7.805, 3.524, 19.5], [4.375, 8.657, 21.904], [5.858, 1.036, 18.361], [7.872, 4.657, 23.476], [8.116, 2.034, 15.19], [2.623, 0.562, 23.908], [9.1, 2.884, 17.925], [6.146, 2.274, 20.223], [2.182, 10.17, 16.014], [2.625, 7.247, 22.385], [9.62, 3.365, 23.851], [9.651, 2.206, 20.221], [9.596, 4.684, 15.739], [4.417, 3.602, 19.814], [0.995, 8.829, 19.834], [9.626, 8.618, 23.861], [7.752, 9.272, 19.891], [1.635, 8.018, 17.956], [4.272, 7.259, 18.439], [7.874, 6.133, 22.092], [9.622, 1.996, 22.38], [6.662, 2.86, 17.804], [9.625, 7.248, 22.386], [2.625, 5.806, 23.905], [0.704, 5.39, 18.372], [7.836, 0.405, 18.568], [9.687, 9.935, 19.932], [2.575, 7.569, 20.343], [2.624, 3.366, 23.843], [0.868, 3.405, 21.894], [9.624, 0.561, 23.912], [2.623, 1.994, 22.374], [7.873, 3.406, 21.89], [2.604, 2.296, 20.318], [9.623, 5.806, 23.906], [0.875, 6.13, 22.091], [9.443, 4.762, 19.943], [0.874, 8.656, 21.904], [9.066, 0.557, 14.43], [0.873, 9.912, 23.486], [6.124, 7.248, 22.384], [6.122, 3.364, 23.845], [9.757, 1.023, 18.462], [6.049, 7.599, 20.239], [7.092, 2.866, 10.4], [4.374, 6.13, 22.087], [2.623, 8.618, 23.858], [4.28, 9.38, 14.799], [4.542, 4.437, 13.86], [6.563, 4.793, 15.49], [7.976, 7.711, 18.68], [1.271, 9.278, 12.19], [1.645, 6.1, 16.028], [3.194, 10.46, 14.87], [8.47, 1.635, 10.723], [6.165, 7.777, 16.783], [5.333, 6.886, 14.283], [2.584, 10.173, 20.261], [0.794, 9.136, 16.504], [4.26, 5.532, 16.456], [10.43, 6.24, 15.229], [6.025, 0.261, 16.518], [7.461, 9.394, 14.544], [0.374, 8.867, 13.283], [9.362, 9.231, 13.083], [4.093, 2.228, 18.328], [9.497, 6.301, 18.59], [2.607, 0.993, 18.832], [9.881, 2.688, 10.06], [0.602, 8.37, 14.774], [5.872, 9.179, 15.64], [4.01, 10.257, 18.247]]}, "structure_after_r2SCAN": {"cell_angstrom": [10.5, 10.5, 29.0], "elements": "Si O O O O O Si Si Si O O Si O O O O Si O Si O O Si Si O O O Si O O Si O O Si Si O Si O Si O O Si Si Si O O O O O Si O O O O O O O O O Si O O O Si O Si O Si O O O Si O Hf Hf Hf O O O O O O O O O O O O Hf Hf Hf O O Hf Hf Hf O Hf Hf O Hf Hf O O O O O Hf O O O Hf Hf O Hf O O O Hf O Hf O O O O O O O O Hf O O O O O O Hf Hf Hf O Hf O O O O O O O O O O Be Ta O O O Ta O Ta O O Be O O Ta Ta O O Ta O", "tags": "1110001011101001010110000001010001111000110010010101001010110110100101012222112221122111111211222121212111221111211122122111122222122121222111221111111111111111111111111", "positions_angstrom": [[0.036, 4.286, 10.125], [9.262, 5.161, 9.612], [5.472, 9.148, 9.882], [1.648, 9.165, 5.466], [3.771, 7.743, 5.088], [7.476, 1.032, 5.729], [1.77, 1.912, 13.269], [8.667, 5.42, 8.142], [5.056, 5.599, 15.013], [1.785, 1.565, 11.658], [4.758, 3.575, 11.186], [5.131, 8.196, 5.875], [8.835, 7.214, 13.966], [7.151, 5.95, 8.022], [3.136, 3.356, 7.031], [5.404, 6.064, 11.788], [9.757, 3.975, 6.12], [8.37, 1.52, 12.566], [4.71, 3.02, 7.003], [3.084, 1.358, 13.946], [1.428, 4.268, 9.239], [0.182, 9.459, 6.082], [2.316, 7.725, 5.784], [6.136, 0.165, 7.751], [9.752, 8.157, 5.745], [8.655, 4.036, 7.308], [6.038, 0.501, 6.191], [2.93, 10.063, 10.271], [9.465, 2.635, 5.314], [1.499, 4.92, 12.693], [4.958, 1.707, 6.065], [1.26, 6.576, 5.365], [10.224, 6.617, 5.93], [4.005, 8.871, 10.556], [0.4, 1.242, 13.86], [5.525, 2.668, 10.107], [5.346, 1.079, 10.295], [5.891, 5.716, 7.033], [1.317, 1.88, 8.333], [0.708, 3.971, 6.837], [6.17, 10.496, 9.375], [4.432, 4.818, 12.194], [0.189, 0.71, 8.492], [9.818, 6.382, 7.501], [9.825, 7.7, 16.816], [0.458, 9.828, 7.658], [9.933, 0.17, 5.366], [7.726, 0.175, 9.872], [9.016, 1.282, 6.082], [1.62, 3.514, 13.456], [6.062, 6.858, 5.859], [0.216, 0.249, 10.058], [9.345, 1.273, 7.703], [4.539, 5.926, 7.925], [3.497, 7.56, 9.748], [2.402, 7.455, 7.394], [6.872, 8.189, 12.478], [9.585, 5.311, 5.192], [1.586, 10.568, 11.064], [2.898, 5.257, 11.958], [4.741, 8.423, 7.446], [1.014, 6.083, 13.685], [8.214, 8.538, 13.303], [5.104, 2.772, 8.548], [5.438, 7.448, 12.644], [5.697, 9.625, 5.369], [1.774, 3.389, 7.902], [0.35, 4.857, 11.569], [5.662, 4.224, 6.434], [2.905, 5.18, 19.15], [3.788, 7.325, 8.201], [4.284, 8.449, 12.088], [4.46, 5.201, 23.421], [7.96, 10.454, 23.439], [6.21, 2.537, 22.324], [7.96, 1.422, 22.047], [1.234, 2.716, 18.234], [10.077, 7.862, 20.082], [6.211, 9.159, 23.808], [4.461, 3.948, 21.836], [7.964, 9.203, 21.854], [9.904, 10.779, 16.429], [1.206, 10.777, 18.155], [6.208, 6.348, 23.854], [6.206, 1.103, 23.86], [8.008, 5.748, 17.99], [6.024, 5.327, 19.507], [2.703, 6.613, 17.581], [4.322, 9.245, 19.724], [6.324, 7.047, 18.437], [5.996, 10.57, 19.827], [4.46, 1.421, 22.039], [8.04, 4.079, 16.271], [0.856, 4.206, 19.578], [4.459, 10.455, 23.436], [0.959, 1.422, 22.04], [0.96, 5.203, 23.427], [7.943, 3.966, 19.456], [4.462, 9.201, 21.853], [5.968, 1.499, 18.314], [7.958, 5.201, 23.425], [8.37, 2.447, 15.22], [2.71, 1.105, 23.857], [9.243, 3.384, 17.865], [6.228, 2.774, 20.169], [2.333, 10.166, 15.796], [2.711, 7.791, 22.334], [9.706, 3.909, 23.8], [9.748, 2.73, 20.152], [9.644, 5.21, 15.67], [4.484, 4.098, 19.758], [1.079, 9.361, 19.803], [9.713, 9.162, 23.81], [7.874, 9.796, 19.839], [1.56, 8.384, 18.074], [4.319, 7.679, 18.332], [7.96, 6.677, 22.041], [9.709, 2.54, 22.328], [6.799, 3.301, 17.76], [9.711, 7.792, 22.335], [2.712, 6.35, 23.854], [0.756, 5.799, 18.169], [7.953, 0.947, 18.568], [9.822, 10.476, 19.823], [2.688, 8.104, 20.31], [2.711, 3.91, 23.792], [0.955, 3.949, 21.842], [9.711, 1.104, 23.861], [2.71, 2.538, 22.323], [7.959, 3.949, 21.839], [2.678, 2.814, 20.252], [9.71, 6.35, 23.854], [0.961, 6.674, 22.04], [9.557, 5.276, 19.884], [0.96, 9.2, 21.853], [9.13, 0.85, 14.505], [0.96, 10.456, 23.435], [6.21, 7.792, 22.333], [6.209, 3.907, 23.794], [9.895, 1.474, 18.299], [6.093, 8.09, 20.186], [7.143, 2.9, 10.322], [4.461, 6.674, 22.036], [2.71, 9.162, 23.807], [4.583, 9.73, 14.643], [4.615, 4.562, 13.793], [6.489, 5.102, 15.548], [8.036, 8.218, 18.642], [1.372, 9.483, 12.193], [1.631, 7.278, 15.925], [3.34, 10.61, 14.706], [8.485, 1.673, 10.791], [6.225, 8.007, 16.644], [5.235, 7.06, 14.212], [2.687, 10.695, 20.219], [0.885, 9.355, 16.433], [3.996, 5.768, 16.24], [10.404, 6.769, 15.055], [6.269, 0.518, 16.554], [7.718, 9.624, 14.521], [0.237, 9.309, 13.123], [9.287, 9.493, 12.596], [4.206, 2.699, 18.286], [9.6, 6.795, 18.537], [2.713, 1.471, 18.782], [9.925, 2.77, 10.251], [0.196, 8.901, 14.636], [6.094, 9.495, 15.588], [4.098, 10.712, 18.168]]}, "run_times": ["melt and quench of 2 cells with the learned potential PET-MAD, 64 runs (169 atoms): 2,091 to 5,476 s each on 4 vCPUs (AMD EPYC, Intel Xeon).", "r²SCAN relaxation, 128 runs (169 atoms): 141 to 1,250 s each on 16 vCPUs (AMD EPYC, Intel Xeon).", "HSE06 single point, 4 runs (169 atoms): 439 to 1,078 s each on 16 vCPUs (AMD EPYC, Intel Xeon)."]}